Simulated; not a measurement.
{"formula": "SrPdGeSi2", "space_group": "I4mm", "property": "optical response and colour of a metal", "method": {"name": "r²SCAN", "program": "dft", "known_error": "In our tests on 21 metals, its reflectance near 633 nm missed the measured one by 4 percentage points in the median, but by 19 to 28 in copper, TiN and AuAl₂, and in an earlier test by 38 in VN."}, "notes": ["The spectrum is that of independent particles, without local fields or spin–orbit coupling. The free electrons' damping isn't calculated, but taken as 0.1 eV. The transitions between bands are smeared by 0.1 eV, and their lifetimes, which would smooth peaks and dips, are left out.", "A reflectance is a flat surface's at normal incidence, and the colour is that of its mirror reflection in daylight. They and ε are means over polarisations. The film is free-standing and has that mean ε, and the sunlight is AM1.5G. The sphere is far smaller than the wavelength, and a value for a range is a mean over photon energy. The dip is the lowest clear local minimum from 390 to 750 nm, and its place is only rough.", "The lowest plasmon is taken as the first energy at which ε₁ rises through zero with an ε₂ under 2, or under 5 if that zero is sharp. The strongest peak of energy loss can lie far higher. Over 8 eV ε₁ often grazes zero, so the plasmon can be many eV wide, and another zero could have counted. Its energy hasn't been tested against measurement."], "values": {"unscreened_plasma_energy_of_free_electrons_eV": 5.06, "least_unscreened_plasma_energy_over_polarisations_eV": 3.79, "polarisation_of_plasmon_and_onset": "across c", "lowest_plasmon_eV": 15.43, "interband_onset_eV": null, "reflectance_percent": {"450 nm": 51, "550 nm": 47, "633 nm": 46, "650 nm": 47}, "permittivity_at_633_nm": {"ε1": 1.6, "ε2": 12}, "dip_in_reflectance": {"wavelength_nm": 600, "reflectance_percent": 45}, "interband_ε2": {"0.5 eV": 69, "0.75 eV": 49, "1 eV": 40, "1.25 eV": 20, "1.5 eV": 12, "2 eV": 12, "3 eV": 18, "5 eV": 6.9}, "colour_CIELAB": {"L*": 74, "a*": 1, "b*": -4, "C*": 4}, "sunlight_absorbed_by_an_opaque_piece_percent": 41, "daylight_through_a_10_nm_film_percent": 31, "width_of_hyperbolic_range_eV": 0.0, "absorption_of_a_small_sphere_in_water_um2_per_um3": {"400 to 700 nm": 14, "700 to 1350 nm": 5.7}, "mean_interband_ε2_from_800_to_2500_nm": 37}, "structure": {"cell": {"a": 4.348, "c": 10.223}, "sites": [["Sr", "2a", 0, 0, 0], ["Pd", "2a", 0, 0, 0.3506], ["Ge", "2a", 0, 0, 0.6025], ["Si", "4b", 0, 0.5, 0.2453]], "relaxed_in": "r²SCAN", "starting_structure": "a calculated one from the Open Quantum Materials Database"}, "ground_state": {"method": "r²SCAN", "program": "dft", "energy_above_hull_meV_per_atom": 27, "magnetic_order": "none"}, "notes_on_the_results": {"notes": ["The free electrons' plasma energy is 5.06 eV (5.6 across c and 3.8 along c). The plasmon is given for light polarised across c, where the crystal conducts best. That polarisation's ε₁ first rises through zero at 2.40 eV, but with an ε₂ of 15 that is too damped to count as a plasmon. The lowest zero that is sharp, or has little loss, is the plasmon at 15.43 eV.", "Up to 8 eV, the mean ε₂ of the transitions between bands has local peaks of 72 at 0.6 eV and 19 at 2.8 eV. For light polarised across c, the ε₂ of the transitions between bands is already over 1 at 0.3 eV, the lowest energy that is looked at, so no onset is given. A clear window, in which it stays under 1 just above the plasmon, is looked for only where the plasmon lies under 5 eV.", "At 633 nm, by axis, ε is −2.2 + 13i across c and 9.3 + 11i along c. Depending on the polarisation, it reflects 50% across c and 38% along c, a contrast of 12 points.", "The absorption of a small sphere of it in water has no strong, clear peak between 0.5 and 5 eV, but rises to 79 μm² per μm³ by 5 eV. The sphere's plasmon needs ε₁ near −3.5 and a small ε₂.", "From 0.98 eV to 2.40 eV, ε₁ is negative for one polarisation and positive for another, and that is the widest of several such stretches. But to count as hyperbolic it has to be larger in size than ε₂ in both, and no such range is 0.05 eV wide. Within that stretch it comes nearest at 1.73 eV, where ε is −8.2 + 11i across c and 7.8 + 11i along c."]}, "run_times": {"this_property": ["r²SCAN single point with independent-particle optics (5 atoms, 600 k-points, 65 bands, k·p interpolation between the k-points): 43 s on 4 vCPUs (AMD EPYC)."]}}